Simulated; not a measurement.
{"formula": "NaBaSeF", "space_group": "P4/nmm", "property": "relaxed structure and formation energy", "method": {"name": "r²SCAN+rVV10", "program": "dft"}, "notes": ["A learned potential took the relaxation's first steps, and DFT finished it. No distortion of lower symmetry was looked for, except any that an order of spins or orbitals brings, so the crystal may be unstable against one.", "The hull is built from a list of measured and predicted phases of these elements, in the same method. Most of those were relaxed by a learned potential and then loosely by DFT, which in a few left the potential's cell as it was.", "The formation energy is relative to bcc Na, bcc Ba, trigonal Se and F₂ molecules.", "Our list of phases has no other structure of this formula, so none was compared.", "The gap in r²SCAN+rVV10 is typically 20 to 30% too narrow, by our tests."], "structure": {"origin_choice": 2, "cell": {"a": 4.418, "c": 9.77}, "sites": [["Na", "2a", 0.75, 0.25, 0], ["Ba", "2c", 0.25, 0.25, 0.3519], ["Se", "2c", 0.25, 0.25, 0.8133], ["F", "2b", 0.75, 0.25, 0.5]], "relaxed_in": "r²SCAN+rVV10", "before_relaxation": {"source": "a calculated one, made by putting other elements into a structure from the Materials Project or the Crystallography Open Database and relaxing it with the learned potential PET-OMat", "space_group": "P4/nmm", "origin_choice": 2, "cell": {"a": 4.468, "c": 10.066}, "sites": [["Na", "2a", 0.75, 0.25, 0], ["Ba", "2c", 0.25, 0.25, 0.3507], ["Se", "2c", 0.25, 0.25, 0.8159], ["F", "2b", 0.75, 0.25, 0.5]]}}, "values": {"formation_energy_eV_per_atom": -2.653, "energy_above_hull_meV_per_atom": 35, "cohesive_energy_eV_per_atom": 4.39, "band_gap_eV": 3.46, "gap_is_direct": true, "least_direct_gap_eV": 3.46, "density_g_per_cm3": 4.5, "volume_Å3_per_atom": 23.83, "magnetic_order": "none", "dimensions_of_bonding": 3, "is_polar": false, "nearest_neighbours_Å": {"Ba–F": 2.64, "Na–Se": 2.86}, "neighbours": {"Na": "4 Se at 2.86 Å [NaSe₄ tetrahedron, angles 101 to 114°]", "Ba": "4 F at 2.64 Å and 4 Se at 3.52 Å", "Se": "4 Na at 2.86 Å and 4 Ba at 3.52 Å", "F": "4 Ba at 2.64 Å"}, "shortest_distances_of_other_pairs_Å": {"Na–Na": 3.12}, "lowest_mixture_of_other_formulas": [{"formula": "BaSe", "space_group": "Fm-3m", "share_of_atoms": 0.5, "formation_energy_eV_per_atom": -2.395, "structure_is_from": "the Materials Project"}, {"formula": "NaF", "space_group": "Fm-3m", "share_of_atoms": 0.5, "formation_energy_eV_per_atom": -2.981, "structure_is_from": "the Materials Project"}], "energy_above_that_mixture_meV_per_atom": 35}, "notes_on_the_results": {"notes": ["Through its 4 Se, Na shares edges with 4 Na and 4 Ba, and corners with 4 Na (Na–Se–Na 101°) and 8 Ba. Through its 4 Se and 4 F, Ba shares faces with 4 Ba, edges with 4 Na and 4 Ba, and corners with 8 Na and 4 Ba.", "No moments survive from a start with parallel spins.", "The band gap is direct, at Γ."], "on_the_method": {"known_error": "On compounds with a large volume per atom in our tests, it missed measured formation enthalpies by 0.06 eV per atom and volumes by 1.7% on average. Its competing phases and elements may have used any of our builds. Put on one zero, their energies agreed within 0.13 meV per atom in nine of ten, but about one magnetic run in fifty ended in another state."}}, "run_times": {"relaxation_and_ground_state": ["The learned potential PET-MAD, first guess at the structure, which DFT may not use (8 atoms): 19 s on 4 vCPUs (Intel Xeon).", "r²SCAN+rVV10 single point, 2 runs (8 atoms): 10 s (196 k-points) and 13 s (75 k-points, spin-polarised) on 4 vCPUs (Intel Xeon).", "r²SCAN+rVV10 relaxation (8 atoms, 75 k-points, 6 steps): 14 s on 4 vCPUs (Intel Xeon).", "r²SCAN+rVV10 single point with band energies, 2 runs (8 atoms, 75 k-points): 9 s (bands at 3 k-points) and 17 s (bands at 58 k-points) on 4 vCPUs (Intel Xeon).", "Together these used 5.5 vCPU-minutes."]}}